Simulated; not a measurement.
{"formula": "K3Lu2As3", "space_group": "P2_1/m", "property": "Bader charges", "method": {"name": "r²SCAN+rVV10, with Bader's analysis of the density", "program": "our DFT code", "known_error": "In our tests on over 100 crystals, our DFT code's and VASP's mean charges of an element differed by 0.01 e in the median, and by about 0.3 e at most, in perchlorates, where our DFT code's match a calculation with all the electrons."}, "notes": ["A Bader charge is not an oxidation state: in a salt it's usually smaller, and in an alloy it also counts how the atoms share the space.", "Our own script averages the atoms' charges, and gives any maximum of the density on a bond between two like atoms of a non-metal or metalloid to those atoms."], "caution": "The crystal's structure or ground state is in some doubt; see the notes after the results.", "values": {"mean_charges_e": {"K": 0.78, "Lu": 1.64, "As": -1.87}, "mean_basin_volumes_Å3": {"K": 25.4, "Lu": 18.1, "As": 52.5}}, "structure": {"cell": {"a": 7.471, "b": 6.903, "c": 10.988, "beta": 107.67}, "sites": [["K", "2e", 0.0799, 0.25, 0.4158], ["K", "2e", 0.1192, 0.25, 0.0449], ["K", "2e", 0.6523, 0.25, 0.6294], ["Lu", "4f", 0.3848, 0.502, 0.8276], ["As", "2e", 0.1082, 0.25, 0.7208], ["As", "2e", 0.4896, 0.25, 0.3172], ["As", "2e", 0.6551, 0.25, 0.9799]], "relaxed_in": "r²SCAN+rVV10", "starting_structure": "a calculated one from the Open Quantum Materials Database"}, "ground_state": {"method": "r²SCAN+rVV10", "program": "our DFT code", "energy_above_hull_meV_per_atom": 129, "magnetic_order": "none"}, "notes_on_the_results": {"notes": ["The remaining notes are on the crystal's structure and ground state.", "The crystal's relaxation moved far from the starting structure.", "At its size, the gap in r²SCAN+rVV10 is typically 20 to 40% too narrow, by our tests, and can be under half the real one."]}, "run_times": {"this_property": ["Our DFT code, r²SCAN+rVV10 single point with Bader charges (16 atoms, 72 k-points): 36 s on 16 vCPUs (Intel Xeon)."]}}